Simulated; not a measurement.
{"formula": "Cs4SnO4", "space_group": "P2_1/c", "property": "dielectric response", "method": {"name": "r²SCAN perturbation theory for the field, and r²SCAN+rVV10 finite displacements for the vibrations, at 0 K", "program": "dft", "known_error": "In our tests against measurements, in r²SCAN, electronic permittivities of main-group and closed-shell compounds were typically 4% too high (65 crystals), and static ones under 20 were 4% off (85, mostly measured at room temperature)."}, "notes": ["The indices and the reflectance, at normal incidence, hold well below the gap and above the vibrations, and the polarisability is by Clausius and Mossotti's relation. A single permittivity is a mean over directions, and the single index and the reflectance follow from the mean electronic permittivity. The principal indices are listed lowest first, and the birefringence is their spread.", "Tensors have x along a and y in the plane of a and b, and a Born tensor is that of the atom at its site's listed position, with a row for each direction of the field. An element's sites are numbered in the structure's order.", "The listed frequencies are harmonic, at Γ and transverse, with each degenerate set given once. Stability away from Γ wasn't calculated.", "The values leave out spin–orbit coupling.", "The remaining notes are on the crystal's structure and ground state.", "The gap in r²SCAN+rVV10 is typically 20 to 30% too narrow, by our tests."], "values": {"static_permittivity": 9.94, "electronic_permittivity": 3.19, "ionic_permittivity": 6.75, "refractive_index": 1.79, "principal_refractive_indices": [1.778, 1.78, 1.8], "birefringence": 0.021, "reflectance_below_the_gap": 0.08, "electronic_polarisability_Å3_per_formula_unit": 22.8, "static_permittivity_tensor": [[9.45, 0, -0.55], [0, 10.3, 0], [-0.55, 0, 10.1]], "electronic_permittivity_tensor": [[3.18, 0, -0.02], [0, 3.16, 0], [-0.02, 0, 3.23]], "born_charges_e": [{"site": "Cs1", "mean": 1.3, "tensor": [[1.36, 0.2, -0.09], [0.17, 1.1, 0.16], [-0.06, 0.18, 1.45]]}, {"site": "Cs2", "mean": 1.36, "tensor": [[1.31, -0.09, 0.01], [-0.05, 1.52, 0], [0, -0.03, 1.23]]}, {"site": "Cs3", "mean": 1.35, "tensor": [[1.27, -0.09, 0.07], [-0.11, 1.5, -0.05], [0.03, -0.02, 1.28]]}, {"site": "Cs4", "mean": 1.32, "tensor": [[1.43, -0.09, -0.11], [-0.11, 1.11, -0.11], [-0.09, -0.13, 1.41]]}, {"site": "Sn", "mean": 2.89, "tensor": [[2.82, 0.02, 0], [0.05, 2.88, 0.06], [-0.01, -0.02, 2.97]]}, {"site": "O1", "mean": -2.05, "tensor": [[-2.46, 0.29, 0], [0.28, -1.87, -0.01], [0.02, 0.01, -1.8]]}, {"site": "O2", "mean": -2.04, "tensor": [[-1.88, -0.13, 0.16], [-0.17, -1.95, 0.43], [0.19, 0.36, -2.31]]}, {"site": "O3", "mean": -2.05, "tensor": [[-1.7, -0.04, -0.12], [-0.02, -2.09, -0.4], [-0.14, -0.37, -2.36]]}, {"site": "O4", "mean": -2.07, "tensor": [[-2.14, 0.48, 0.09], [0.48, -2.21, -0.01], [0.06, -0.02, -1.87]]}], "infrared_active_frequencies_cm-1": [31, 39, 40, 43, 47, 50, 52, 54, 58, 61, 63, 67, 69, 70, 71, 75, 80, 84, 86, 88, 89, 100, 102, 105, 110, 111, 114, 121, 129, 137, 139, 152, 160, 217, 229, 235, 243, 249, 252, 262, 265, 279, 309, 582, 583, 589, 591, 601, 603, 640, 642], "permittivity_that_each_adds": [0.16, 0.23, 0.3, 0.03, 0.01, 0.01, 0.03, 0.02, 0.06, 0.0, 0.09, 0.03, 0.11, 0.0, 0.01, 0.19, 0.01, 0.15, 0.04, 0.08, 0.03, 0.18, 0.34, 0.85, 0.99, 0.57, 0.0, 0.15, 0.16, 0.04, 0.05, 0.0, 0.0, 0.03, 0.06, 0.52, 0.29, 0.03, 0.04, 0.3, 0.11, 0.06, 0.0, 0.07, 0.12, 0.09, 0.0, 0.09, 0.0, 0.0, 0.0], "other_optical_frequencies_cm-1": [22, 30, 35, 39, 44, 45, 48, 49, 51, 51, 61, 61, 65, 67, 69, 70, 73, 73, 79, 79, 83, 86, 89, 96, 99, 106, 109, 109, 112, 118, 126, 132, 133, 136, 147, 155, 209, 217, 237, 243, 247, 254, 261, 270, 291, 301, 579, 586, 587, 595, 615, 616, 638, 640], "highest_polar_longitudinal_frequency_cm-1": 644}, "structure": {"cell": {"a": 11.756, "b": 7.211, "c": 11.526, "beta": 111.82}, "sites": [["Cs", "4e", 0.068, 0.078, 0.2108], ["Cs", "4e", 0.1549, 0.6171, 0.0744], ["Cs", "4e", 0.3753, 0.6722, 0.8933], ["Cs", "4e", 0.4184, 0.1767, 0.7869], ["Sn", "4e", 0.2387, 0.1208, 0.9885], ["O", "4e", 0.0812, 0.2251, 0.9802], ["O", "4e", 0.2068, 0.5171, 0.3315], ["O", "4e", 0.3166, 0.5368, 0.6379], ["O", "4e", 0.3508, 0.1692, 0.5005]], "relaxed_in": "r²SCAN+rVV10", "starting_structure": "a measured one from the Crystallography Open Database"}, "ground_state": {"method": "r²SCAN+rVV10", "program": "dft", "energy_above_hull_meV_per_atom": 0, "magnetic_order": "none"}, "notes_on_the_results": {"notes": ["Of the 6.75 that the ions add to the mean permittivity, 0.99 comes from the vibration at 110 cm⁻¹ (kinetic energy 40% Cs, 36% Sn and 25% O), 0.85 from that at 105 cm⁻¹ (39% Cs, 34% Sn and 27% O) and 0.57 from that at 111 cm⁻¹ (42% Cs, 35% O and 22% Sn). The lowest vibration that adds 0.1 or more is at 31 cm⁻¹ (86% Cs and 11% O), and adds 0.16. The polar vibrations' mean frequency, weighted by what each adds and taken over inverse squares, is 82 cm⁻¹.", "The lowest optical vibration's kinetic energy is 72% Cs, 15% Sn and 13% O, and the highest one's 99% O.", "The structure's symmetry forbids piezoelectricity.", "The remaining notes are on the crystal's structure and ground state.", "An estimate puts this formula's other structure higher. It rests on a stored DFT result in the DFT code's r²SCAN, shifted by a fit to the scale of the DFT code's r²SCAN+rVV10. Only the shift depends on a structure that a learned potential relaxed."]}, "run_times": {"this_property": ["r²SCAN+rVV10 finite-difference Γ-point phonons with their ground state (36 atoms, 12 k-points): 9.1 min on 16 vCPUs (Intel Xeon).", "r²SCAN DFPT permittivity and Born charges with their ground state (36 atoms, 12 k-points, further k-points of its own for the field's response): 70 s on 16 vCPUs (AMD EPYC).", "Together these used 2.7 vCPU-hours."]}}